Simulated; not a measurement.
{"formula": "LuGa", "space_group": "Cmcm", "property": "relaxed structure and formation energy", "method": {"name": "r²SCAN", "program": "dft", "known_error": "On alloys and other crystals with few anions or none in our tests, it missed measured formation enthalpies by 0.05 eV per atom and volumes by 1.5% on average. Its competing phases and elements may have used one too. Put on one zero, their energies agreed within 0.13 meV per atom in nine of ten, but about one magnetic run in fifty ended in another state."}, "notes": ["A learned potential took the relaxation's first steps, and DFT finished it. No distortion of lower symmetry was looked for, except any that an order of spins or orbitals brings, so the crystal may be unstable against one.", "The hull is built from a list of measured and predicted phases of these elements, in the same method. Most of those were relaxed by a learned potential and then loosely by DFT, which in a few left the potential's cell as it was.", "The states at the Fermi level are averaged over about 0.1 eV."], "caution": "Some of these results are doubtful; see the notes after them.", "structure": {"cell": {"a": 4.206, "b": 10.52, "c": 3.975}, "sites": [["Lu", "4c", 0, 0.1391, 0.25], ["Ga", "4c", 0, 0.4227, 0.25]], "relaxed_in": "r²SCAN", "before_relaxation": {"source": "a calculated one from the Materials Project", "space_group": "Cmcm", "cell": {"a": 4.225, "b": 10.495, "c": 3.961}, "sites": [["Lu", "4c", 0, 0.1387, 0.25], ["Ga", "4c", 0, 0.4217, 0.25]]}}, "values": {"formation_energy_eV_per_atom": -0.687, "energy_above_hull_meV_per_atom": 0, "cohesive_energy_eV_per_atom": 4.27, "band_gap_eV": 0.0, "states_at_fermi_level_per_eV_per_atom": 0.54, "unenhanced_sommerfeld_coefficient_mJ_per_K2_per_mol_of_atoms": 1.28, "density_g_per_cm3": 9.24, "volume_Å3_per_atom": 21.98, "magnetic_order": "ferromagnetic", "kind_of_order_is_decided_in_this_method": false, "net_moment_μB_per_formula_unit": 0.19, "dimensions_of_bonding": 3, "is_polar": false, "nearest_neighbours_Å": {"Ga–Ga": 2.57, "Lu–Ga": 2.97}, "neighbours": {"Lu": "7 Ga (4 at 2.97, 1 at 2.98 and 2 at 3.10 Å) and 6 Lu (2 at 3.54 and 4 at 3.72 Å)", "Ga": "2 Ga at 2.57 Å (101° apart) and 7 Lu (4 at 2.97, 1 at 2.98 and 2 at 3.10 Å)"}, "lowest_mixture_of_other_formulas": [{"formula": "Lu3Ga2", "space_group": "I4/mcm", "share_of_atoms": 0.556, "formation_energy_eV_per_atom": -0.607, "structure_is_from": "the Materials Project"}, {"formula": "Lu3Ga5", "space_group": "Pnma", "share_of_atoms": 0.444, "formation_energy_eV_per_atom": -0.662, "structure_is_from": "the Materials Project"}], "energy_above_that_mixture_meV_per_atom": -55}, "notes_on_the_results": {"notes": ["The formation energy is relative to hcp Lu (ferromagnetic in r²SCAN, unlike the real metal; the moments lower it by about 25 meV per atom) and α-Ga.", "Learned potentials relaxed some other structures of this formula and put them higher, and DFT didn't calculate them. The nearest are in space groups Pbcm and P4/mmm, and are estimated to lie about 115 and 120 meV per atom higher.", "The relaxed crystal is itself among the listed phases, one from the Materials Project, and the Materials Project or the COD lists a sample in its space group.", "The magnetic order is undecided, since the lowest states are too close to rank with confidence. DFT often gives a metal weak moments that the real one lacks, so this one's may not be real."]}, "run_times": {"relaxation_and_ground_state": ["r²SCAN single point, 9 runs: from 6 s (4 atoms, 120 k-points, spin-polarised) to 41 s (8 atoms, 240 k-points, spin-polarised, light settings) on 4 vCPUs (AMD EPYC), summing to 2.5 min.", "r²SCAN single point, 2 runs (8 atoms, spin-polarised, light settings): 9 s (240 k-points) and 10 s (256 k-points) on 16 vCPUs (AMD EPYC).", "r²SCAN relaxation, 3 runs (4 atoms): from 9 s (480 k-points, spin-polarised, 6 steps) to 29 s (2,496 k-points, spin-polarised, 4 steps) on 16 vCPUs (AMD EPYC), summing to 58 s.", "r²SCAN single point with band energies (4 atoms, 2,496 k-points, bands at 401 k-points, spin-polarised): 36 s on 16 vCPUs (AMD EPYC).", "Together these used 40 vCPU-minutes."]}}